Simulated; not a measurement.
{"formula": "Pt4AgBi", "space_group": "F-43m", "property": "electric field gradients and quadrupole couplings", "method": {"name": "r²SCAN", "program": "dft", "known_error": "These runs use's own PAW data, which differ from the ground state's."}, "notes": ["The gradients are for atoms at rest. Vzz is the tensor's principal value of largest size.", "Spin–orbit coupling is left out, which can move the gradients at and beside Pt and Bi. In our tests it moved some heavy elements' by next to nothing, and Bi's in Bi₂Se₃ by over half.", "We haven't compared a gradient at Pt with measurement, so the known error doesn't cover it."], "values": {"sites": {"Pt": {"Vzz_1e21_V_per_m2": -23.1, "asymmetry": 0.0, "Vzz_axis": "along ⟨111⟩"}, "Ag": {"Vzz_1e21_V_per_m2": 0.0}, "Bi": {"Vzz_1e21_V_per_m2": 0.0}}}, "structure": {"cell": {"a": 7.58}, "sites": [["Pt", "16e", 0.6255, 0.6255, 0.6255], ["Ag", "4a", 0, 0, 0], ["Bi", "4c", 0.25, 0.25, 0.25]], "relaxed_in": "r²SCAN", "starting_structure": "a calculated one from the Alexandria database"}, "ground_state": {"method": "r²SCAN", "program": "dft", "energy_above_hull_meV_per_atom": 70, "magnetic_order": "none"}, "notes_on_the_results": {"notes": ["Among the atoms of Pt, Vzz lies along 4 different directions.", "By Löwdin's projections in the DFT code, Pt's d orbitals hold 9.04 electrons, and dxy + dx²−y² − (dxz + dyz)/2 − dz² is +0.17, with z along the axis of Vzz. These counts move charge from anions to cations, so they compare only between sites with like neighbours, and to about 0.03 electron. A positive imbalance makes Vzz more positive, but uneven p orbitals, which aren't counted, often outweigh it.", "The gradient at Pt is what is left of large parts that cancel."]}, "run_times": {"this_property": ["r²SCAN single point with electric field gradients (6 atoms, 15×15×15 k-mesh): 38 s on 4 vCPUs (Intel Xeon).", "r²SCAN single point with electric field gradients on a coarser k-mesh as a check (6 atoms, 12×12×12 k-mesh): 21 s on 4 vCPUs (Intel Xeon).", "r²SCAN single point (6 atoms, 9×9×9 k-mesh): 23 s on 4 vCPUs (Intel Xeon).", "Together these used 5.5 vCPU-minutes."]}}